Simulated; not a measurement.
{"material": "amorphous Hf₆₉Ta₃₁ oxide", "nominal_atomic_percent": {"Hf": 21.87, "O": 68.3, "Ta": 9.83}, "how_its_cells_were_made": "The learned potential PET-MAD-S 1.6 cooled 6 melts of about 101 atoms (starting temperature 4400 to 4500 K) at 97 to 99 K/ps, with its pressure corrected to DFT's, to 45% of their starting temperature, and then to 300 K in a few ps. VASP, in r²SCAN+rVV10 without spin, then relaxed each glass's atoms and volume at 0 K. Springs kept the hot anions from pairing. So fast a quench leaves more disorder than a real glass has, and the composition may really crystallise or unmix.", "cell": "Number 5 of 6. One cell's values scatter about the glass's.", "atoms_in_the_cell": {"Hf": 22, "O": 69, "Ta": 10}, "structure": {"method": "A learned potential's quench, last relaxed in r²SCAN+rVV10 by our DFT code.", "cubic_cell_side_angstrom": 10.814, "positions_angstrom": {"Hf": [[9.86, 6.65, 5.56], [7.57, 3.82, 4.11], [9.92, 9.68, 3.42], [7.52, 8.32, 9.5], [1.18, 2.34, 0.03], [4.88, 5.21, 1.99], [10.18, 7.6, 0.63], [10.06, 2.01, 4.33], [3.41, 3.49, 8.85], [7.07, 2.82, 7.05], [8.92, 3.42, 0.64], [2.06, 3.03, 5.39], [4.44, 1.67, 0.56], [1.89, 7.73, 2.97], [10.65, 4.98, 2.74], [2.45, 6.23, 10.7], [2.24, 9.7, 10.39], [4.56, 7.78, 8.24], [5.61, 10.77, 6.99], [2.04, 0.32, 2.49], [4.81, 8.86, 1.19], [2.25, 9.12, 5.97]], "O": [[9.33, 8.59, 5.13], [5.34, 8.99, 3.16], [2.39, 0.22, 6.31], [4.12, 10.48, 0.02], [2.13, 4.16, 10.34], [0.54, 6.05, 9.02], [0.07, 3.57, 1.22], [0.7, 7.61, 6.37], [8.95, 5.57, 4.05], [4.54, 5.37, 10.77], [0.9, 6.2, 1.41], [1.15, 0.2, 0.56], [0.42, 1.91, 5.93], [1.79, 10.25, 8.6], [0.63, 3.67, 4.08], [3.31, 8.04, 4.55], [9.07, 3.19, 2.85], [2.29, 2.69, 7.4], [9.03, 9.26, 10.69], [6.85, 7.16, 4.33], [2.61, 7.89, 7.65], [0.38, 1.81, 9.06], [10.39, 10.57, 7.12], [7.6, 0.71, 7.08], [5.16, 3.07, 9.93], [4.62, 3.24, 2.11], [4.99, 0.46, 5.12], [3.35, 6.67, 1.81], [3.07, 5.79, 8.67], [0.11, 0.71, 3.03], [9.15, 0.27, 4.82], [6.19, 6.73, 9.13], [1.19, 9.42, 4.19], [8.4, 10.68, 2.41], [8.6, 2.87, 5.61], [8.45, 8.93, 7.92], [4.13, 3.23, 5.14], [5.86, 9.3, 8.52], [6.49, 2.24, 3.78], [9.71, 4.0, 9.73], [6.45, 1.15, 0.68], [8.96, 6.78, 9.77], [5.11, 6.83, 6.4], [8.61, 6.32, 7.08], [2.82, 9.26, 1.84], [3.0, 1.8, 9.84], [6.45, 4.29, 5.74], [6.75, 9.44, 5.74], [7.62, 4.19, 8.37], [0.3, 8.74, 2.04], [7.21, 4.43, 0.16], [4.33, 9.18, 6.53], [2.51, 2.01, 1.49], [6.13, 7.05, 1.52], [0.57, 6.48, 3.97], [2.64, 5.09, 6.13], [4.59, 5.61, 4.02], [5.39, 1.85, 7.5], [5.0, 4.47, 7.81], [6.59, 9.35, 0.28], [4.33, 0.53, 2.42], [3.79, 7.98, 10.24], [8.79, 8.15, 2.37], [1.17, 7.97, 10.5], [9.07, 1.51, 0.16], [9.14, 5.81, 1.49], [2.61, 1.62, 4.04], [10.79, 5.15, 6.82], [6.79, 4.9, 2.63]], "Ta": [[9.54, 5.42, 8.51], [4.65, 5.05, 5.79], [7.95, 0.04, 0.69], [1.61, 6.21, 7.42], [8.72, 10.03, 6.43], [7.62, 6.72, 2.65], [6.06, 4.78, 9.59], [4.67, 1.74, 3.84], [5.39, 8.33, 4.88], [1.06, 0.9, 7.59]]}}, "density": {"method": "The volume that VASP's r²SCAN+rVV10 gave after the learned potential's quench.", "known_error": "It was 4% from the measured density (root mean square) in 45 oxide glasses and dense films.", "g_per_cm3": 8.98}, "thermal_conductivity": {"method": "Calculated by the harmonic theory of Allen and Feldman, in r²SCAN+rVV10 without spin, by our plane-wave PAW DFT code. That relaxed the cell's atoms again at its volume, to 0.003 eV/Å, and found its force constants by perturbation theory, at 500 eV and Γ. They were interpolated to 4×4×4 wavevectors, with the long-ranged forces of the Born charges. A mode's diffusivity sums its couplings to the others by the heat flux, and we gave that sum's delta function a Gaussian's standard deviation of 1.1 meV, which is four spacings of the lower half of the modes. The modes have Bose–Einstein statistics, and the structure is frozen at every temperature. Anharmonicity, the long free paths of sound waves, any electrons' heat and a film's interfaces are left out.", "known_error": "It usually reads low, and it failed its check on films. For about 55 bulk oxide glasses at room temperature, it gave a median 0.8 of the measured value, and 0.65 to 1.1 for eight in ten. About a quarter of those were measured as diffusivities, which we multiplied by our own heat capacities. For 19 oxide and nitride films the median was 0.8 too, but that range was 0.5 to 1.6, and it predicted the changes between one laboratory's films no better than assuming none. In–Zn and In–Ga–Zn oxides read 0.45 to 0.75, and no oxide of Hf or Zr could be checked. Other temperatures are nearly unchecked, and the cold values can be much lower still, as Si₃N₄'s was at 100 K.", "at_300_k_w_per_m_k": 0.819, "along_x_y_and_z_at_300_k_w_per_m_k": [0.823, 0.804, 0.831], "by_temperature_w_per_m_k": {"100 K": 0.401, "150 K": 0.552, "200 K": 0.669, "250 K": 0.756, "300 K": 0.819, "400 K": 0.9, "500 K": 0.946, "600 K": 0.973}}, "dielectric_response": {"method": "Perturbation theory in r²SCAN+rVV10 by our DFT code, on a shifted 2×2×2 mesh, with the ions' part from the harmonic modes at Γ. One soft mode can dominate that part in a cell.", "known_error": "These weren't themselves checked against measurements. In 356 oxide cells both constants were a median 2% above those of a method in VASP, whose static constant erred by about 25% against measured oxides. That one was 1.6 to 1.8 times too high for five of nine films with much La or Zr, and only 0.4 to 0.6 of the four highest measured constants, those of Nb₂O₅, SrTa₂O₆, LaLuO₃ and a bismuth borate.", "electronic_dielectric_constant": 4.47, "static_dielectric_constant": 20.3, "mean_born_charges_e": {"Hf": 5.15, "O": -2.53, "Ta": 6.14}}, "run_times": ["r²SCAN+rVV10 relaxation, perturbation theory with a field and Allen–Feldman sums in our DFT code (101 atoms): 969 s on 16 vCPUs (AMD EPYC)."]}